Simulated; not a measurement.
{"formula": "HgPd4F12", "space_group": "I4/mmm", "property": "Bader charges", "method": {"name": "r²SCAN, with Bader's analysis of the density", "program": "our DFT code", "known_error": "In our tests on over 100 crystals, our DFT code's and VASP's mean charges of an element differed by 0.01 e in the median, and by about 0.3 e at most, in perchlorates, where our DFT code's match a calculation with all the electrons."}, "notes": ["Sites are numbered by element in the order of the structure's list, and are given only where an element's atoms differ by 0.05 e or more.", "A Bader charge is not an oxidation state: in a salt it's usually smaller, and in an alloy it also counts how the atoms share the space.", "Our own script averages the atoms' charges, and gives any maximum of the density on a bond between two like atoms of a non-metal or metalloid to those atoms.", "Electrons between the atoms, as in an electride, count as an atom's unless the density has a maximum there.", "The values leave out spin–orbit coupling.", "The remaining notes are on the crystal's structure and ground state.", "Without a U, r²SCAN can turn an insulating oxide or halide with moments into a metal.", "r²SCAN can give a metal moments that are too large, or that the real one lacks, and can choose the wrong order."], "values": {"mean_charges_e": {"Hg": 1.35, "Pd": 1.5, "F": -0.61}, "charges_of_unlike_sites_e": {"F1": -0.58, "F2": -0.63}, "mean_basin_volumes_Å3": {"Hg": 16.6, "Pd": 13.5, "F": 13.9}}, "structure": {"cell": {"a": 8.206, "c": 7.665}, "sites": [["Hg", "2a", 0, 0, 0], ["Pd", "8f", 0.25, 0.25, 0.25], ["F", "8h", 0.3028, 0.3028, 0], ["F", "16n", 0, 0.2375, 0.1853]], "relaxed_in": "r²SCAN", "starting_structure": "a calculated one from the Alexandria database"}, "ground_state": {"method": "r²SCAN", "program": "our DFT code", "energy_above_hull_meV_per_atom": 36, "magnetic_order": "antiferromagnetic"}, "notes_on_the_results": {"notes": ["The basins leave out 8% of the cell, where the density is under 0.001 electrons per bohr³."]}, "run_times": {"this_property": ["Our DFT code, r²SCAN single point with Bader charges (17 atoms, 7×7×7 k-mesh, spin-polarised): 74 s on 16 vCPUs (Intel Xeon)."]}}